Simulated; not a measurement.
{"formula": "La2InBi4", "space_group": "P-4m2", "property": "Bader charges", "method": {"name": "r²SCAN+rVV10, with Bader's analysis of the density", "program": "our DFT code", "known_error": "In our tests on over 100 crystals, our DFT code's and VASP's mean charges of an element differed by 0.01 e in the median, and by about 0.3 e at most, in perchlorates, where our DFT code's match a calculation with all the electrons."}, "notes": ["Sites are numbered by element in the order of the structure's list, and are given only where an element's atoms differ by 0.05 e or more.", "A Bader charge is not an oxidation state: in a salt it's usually smaller, and in an alloy it also counts how the atoms share the space.", "Our own script averages the atoms' charges, and gives any maximum of the density on a bond between two like atoms of a non-metal or metalloid to those atoms.", "Electrons between the atoms, as in an electride, count as an atom's unless the density has a maximum there.", "The values leave out spin–orbit coupling."], "values": {"mean_charges_e": {"La": 1.45, "In": 0.1, "Bi": -0.75}, "charges_of_unlike_sites_e": {"Bi1": -0.6, "Bi2": -0.62, "Bi3": -0.89}, "mean_basin_volumes_Å3": {"La": 24.8, "In": 28.4, "Bi": 37.7}}, "structure": {"cell": {"a": 4.602, "c": 10.811}, "sites": [["La", "2g", 0, 0.5, 0.2653], ["In", "1a", 0, 0, 0], ["Bi", "1c", 0.5, 0.5, 0.5], ["Bi", "1d", 0, 0, 0.5], ["Bi", "2g", 0, 0.5, 0.8256]], "relaxed_in": "r²SCAN+rVV10", "starting_structure": "a calculated one, made by putting other elements into a structure from the Materials Project or the Crystallography Open Database and relaxing it with the learned potential PET-OMat"}, "ground_state": {"method": "r²SCAN+rVV10", "program": "our DFT code", "energy_above_hull_meV_per_atom": 14, "magnetic_order": "none"}, "notes_on_the_results": {"notes": ["The remaining notes are on the crystal's structure and ground state.", "Spin–orbit coupling takes the ground state's density of states at the Fermi level from 0.26 to 0.35 per eV per atom."]}, "run_times": {"this_property": ["Our DFT code, r²SCAN+rVV10 single point with Bader charges (7 atoms, 384 k-points): 36 s on 4 vCPUs (AMD EPYC)."]}}